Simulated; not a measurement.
{"formula": "GaSe", "space_group": "P6_3/mmc", "property": "point defect", "of": {"defect": "S on Se's site"}, "method": {"name": "r²SCAN+rVV10 supercell at one k-point, searched from several starting structures in PBEsol, corrected for its size, and set against HSE06's band edges", "program": "VASP 6.6.1, with our DFT code for the band edges and the permittivity, and pydefect 0.10.1 for the correction", "known_error": "This sort of defect wasn't checked systematically, but donors' levels deeper than 0.1 eV were 0.4 eV from measured ones on average, and anion vacancies' 0.6 eV; formation energies were 0.5 eV off for Schottky and Frenkel pairs, nearly all in halides, and a like calculation of neutral oxygen vacancies was 0.8 eV off."}, "notes": ["Charges from +2 to −2 were calculated, in a supercell of 56 atoms whose images lie 9.9 Å apart. There, at one mean-value k-point, away from Γ, VASP relaxed 14 defect structures with PBEsol, and then, with r²SCAN+rVV10, the best at each charge that the defect held. A relaxation stops, often at its first step in the second functional, once it is predicted to gain under 4 meV more in the first or 8 meV in the second, and that gain is counted. One that runs out of steps may have up to 50 meV left. The size correction (after Kumagai and Oba) uses a static permittivity of 6.0 to 10.3 by axis.", "An electron that might trap itself beside it wasn't sought. Only the nearest neighbours are listed, so longer bonds may be left out.", "The remaining notes are on the crystal's structure and ground state.", "The gap in r²SCAN+rVV10 is typically 20 to 30% too narrow, by our tests."], "values": {"host_band_gap_eV": 1.88, "stable_charges": [0], "transition_levels": [], "formation_energy_with_fermi_level_at_valence_band_top_eV": {"0": 0.05, "-2": 4.39}, "formation_energy_with_fermi_level_in_mid_gap_eV": 0.05, "growth_for_these_energies": {"favours_the_defect": "most", "chemical_potentials_from_elements_at_0_K_eV": {"S": -0.95, "Se": -0.75}, "in_equilibrium_with": ["solid GaS from the Materials Project"]}}, "structure": {"cell": {"a": 3.754, "c": 16.115}, "sites": [["Ga", "4f", "1/3", "2/3", 0.1745], ["Se", "4f", "1/3", "2/3", 0.6027]], "relaxed_in": "r²SCAN+rVV10", "starting_structure": "a measured one from the Crystallography Open Database"}, "ground_state": {"method": "r²SCAN+rVV10", "program": "our DFT code", "energy_above_hull_meV_per_atom": 0, "magnetic_order": "none"}, "notes_on_the_results": {"notes": ["Aligned by the mean electrostatic potential, HSE06's valence-band top lies 0.19 eV below r²SCAN+rVV10's, and its conduction-band bottom 0.26 eV above r²SCAN+rVV10's, whose gap is 1.44 eV with the supercell's settings. Unless it is said below, a deep level stays put while those edges move, so its depth changes by that edge's shift.", "The defect is neutral at every Fermi level, with no level in the gap. No negative state was found to be stable in the gap (though the crossing (0/−2) lies only 0.29 eV inside the conduction band).", "At a charge of 0, it has 3 Ga at 2.36 Å, where Se had 3 Ga at 2.46 Å.", "At a charge of −2 it or the atoms near it can rearrange, but the best such structure that was found misses being stable by 0.58 eV where it comes nearest: it has 2 Ga at 2.25 Å, where Se had 3 Ga at 2.46 Å (of which 1 Ga is now 3.82 Å away), and one Ga atom has moved 1.4 Å away from the defect's site."]}, "run_times": {"this_property": ["Our DFT code, r²SCAN single point, 2 runs (8 atoms): 7 s (72 k-points) and 7 s (300 k-points) on 4 vCPUs (AMD EPYC).", "Our DFT code, r²SCAN single point with band energies, 3 runs (8 atoms): from 6 s (72 k-points, bands at 8 k-points) to 11 s (72 k-points, bands at 56 k-points) on 4 vCPUs (AMD EPYC), summing to 23 s.", "Our DFT code, HSE06 single point with band energies (8 atoms, 98 k-points, bands at 3 k-points): 51 s on 16 vCPUs (AMD EPYC).", "Our DFT code, r²SCAN DFPT Γ-point phonons, permittivity and Born charges with their ground state (8 atoms, 128 k-points, 432-point k-mesh for the density and further k-points of its own for the field's response): 32 s on 16 vCPUs (AMD EPYC).", "pydefect, finite-size charge corrections, 13 runs: 2 to 3 s each on 4 vCPUs (AMD EPYC), summing to 33 s.", "Its runs, timed or not, include those on the perfect crystal, and any on an element, but not those behind its hull of competing phases."]}}